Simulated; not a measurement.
{"formula": "Rb3UI2Cl6", "space_group": "C2/m", "property": "orbital make-up of the electronic states", "method": {"name": "r²SCAN+U (U = 1 eV on uranium), with Löwdin's projections of the states", "program": "dft", "known_error": "We haven't tested it with a U on an f shell, and without a U another choice of orbitals often changes a share by 10 to 60% of itself, and typically moves a centre by 0.1 eV, or by 0.3 for an early metal's d and 0.7 for a metal's p."}, "notes": ["The DFT code projects the states on free atoms' orbitals, made orthogonal by Löwdin's method, and our own script averages over energy, so counts and shares are approximate.", "A shell's centre is the mean energy of the middle 80% of its filled states, over all its element's atoms, and its marks are the means around their 10% and 90% points. Its count includes its share of the bonds, so a formally empty shell has one too.", "Energies are from the valence-band top, and states are counted down to −12 eV, or −17 for Rb 4p, U 6d, I 5p and Cl 3p. A shell may have gaps between its marks, so its centre is a mean and needn't be a level. Weight in a distant band can pull a mark far out, and the centre too.", "The U lowers the filled states of the shell that it acts on and raises the empty ones, so these figures depend on its size.", "In reality the 5f states of U are much changed by spin–orbit coupling and by correlation, which are left out, so their figures are only a rough guide.", "The shares of the highest filled and the lowest empty state are means over any states that are degenerate with them. Those within 0.3 eV can differ, since a flatter band nearby can outweigh that state.", "The rest of the states lies in shells that aren't named, such as most elements' outer s, or in no orbital, as between the atoms. Most metals' empty p shells aren't projected on, so their neighbours' counts and shares take in part of that weight.", "The d shell of U is wide enough to take in part of the neighbours' states, so its weight in the filled states can be too high.", "These states are calculated without spin–orbit coupling, which would split I 5p and Rb 4p, and could mix or swap the make-up of the band edges.", "The remaining notes are on the crystal's structure and ground state.", "The ground state's moments on uranium are the spins alone, without the orbital moments that spin–orbit coupling brings. The real moments on uranium, and their order, may be quite different, or they may vanish.", "The ground state's two gaps alone don't show whether spin–orbit coupling has inverted the bands.", "In our tests on UO₂, CeO₂ and CeF₃, the gap in r²SCAN+U was about 1 to 3 eV too narrow (against the measured gaps in Chen and Kaltsoyannis, J. Phys. Chem. C 126, 11426, 2022; Lukens et al., Chemical Science, 2023; and Itoh et al., Journal of Luminescence, 2009).", "With spin–orbit coupling a gap in r²SCAN+U is usually too narrow, unless the bands are inverted, so it needn't be nearer the real one than the gap without.", "r²SCAN+U can choose the wrong magnetic order, or give one to a crystal that really has none."], "caution": "The crystal's structure or ground state is in some doubt; see the notes after the results.", "structure": {"cell": {"a": 17.856, "b": 9.263, "c": 5.801, "beta": 90.07}, "sites": [["Rb", "2a", 0, 0, 0], ["Rb", "4f", 0.25, 0.25, 0.5], ["U", "2d", 0, 0.5, 0.5], ["I", "4i", 0.1983, 0, 0.9627], ["Cl", "4i", 0.3845, 0, 0.2495], ["Cl", "8j", 0.0633, 0.302, 0.2644]], "relaxed_in": "r²SCAN+U (U = 1 eV on uranium)", "starting_structure": "a calculated one from the Alexandria database"}, "values": {"filled_shells": {"Rb 4p": {"electrons_per_atom": 6.0, "centre_eV": -10.04, "lower_mark_eV": -10.2, "upper_mark_eV": -9.8}, "U 6d": {"electrons_per_atom": 2.4, "centre_eV": null, "lower_mark_eV": null, "upper_mark_eV": -3.4}, "U 5f": {"electrons_per_atom": 2.6, "centre_eV": -2.28, "lower_mark_eV": -3.1, "upper_mark_eV": -1.3}, "I 5p": {"electrons_per_atom": 5.7, "centre_eV": -0.37, "lower_mark_eV": -0.6, "upper_mark_eV": -0.1}, "Cl 3p": {"electrons_per_atom": 5.3, "centre_eV": -3.01, "lower_mark_eV": -4.1, "upper_mark_eV": -2.1}}, "shares_within_0.3_eV_of_the_valence_band_top_percent": {"I 5p": 96, "U 5f": 1, "Cl 3p": 1, "the rest": 2}, "shares_within_0.3_eV_of_the_conduction_band_bottom_percent": {"U 5f": 72, "Cl 3p": 23, "I 5p": 2, "the rest": 3}, "shares_of_the_highest_filled_state_percent": {"I 5p": 97, "U 5f": 1, "the rest": 1}, "shares_of_the_lowest_empty_state_percent": {"U 5f": 73, "Cl 3p": 21, "I 5p": 2, "the rest": 3}, "other_spins_edge_below_the_valence_band_top_eV": 0.0, "other_spins_edge_above_the_conduction_band_bottom_eV": 0.5, "top_and_bottom_have_opposite_spins": false}, "ground_state": {"method": "r²SCAN+U", "program": "dft", "energy_above_hull_meV_per_atom": 86, "magnetic_order": "ferromagnetic", "kind_of_order_is_decided_in_this_method": false}, "notes_on_the_results": {"notes": ["Part of U 6d lies far down, among the s bands, which pull its lower mark down to −15.4 eV, and can pull its centre too, which comes out at −6.14 eV, so neither is given as a value.", "The highest energy at which Rb 4p holds most of the states is −9.63 eV, and the next band begins 5.30 eV above that.", "The remaining notes are on the crystal's structure and ground state.", "The magnetic order is undecided, since the lowest states are too close to rank with confidence.", "The electrons with a U may settle in several states, and this is the lowest that a search found in this cell."]}, "run_times": {"this_property": ["r²SCAN+U single point with density of states (12 atoms, 80 k-points, 490-point k-mesh for the density of states, spin-polarised): 2.4 min on 16 vCPUs (Intel Xeon)."]}}